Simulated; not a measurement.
{"formula": "CrCl3", "space_group": "C2/m", "property": "relaxed structure and ground state", "method": {"name": "PBE+D3", "program": "dft", "in_general": "The crystal is relaxed with density functional theory in a plane-wave PAW code, using PBE+D3, with spin. That is PBE, a GGA functional, with the D3(BJ) correction for dispersion forces. DFT starts from a learned potential's guess (PET-MAD or PET-OMat) where that lies near the starting structure, and from the starting structure too where the guess goes far. A few collinear magnetic orders are tried wherever a moment survives, and the relaxation keeps the starting symmetry unless such an order lowers it. All this is at 0 K, for perfectly ordered crystals, without zero-point energy, spin–orbit coupling or a Hubbard U.", "caveats": ["An early structure has it in P3₂12. This is the accepted one at room temperature, in C2/m."]}, "caution": "Some of these results are doubtful; see the notes after them.", "values": {"volume_Å3_per_atom": 22.15, "density_g_per_cm3": 2.97, "formation_energy_eV_per_atom": -1.288, "band_gap_eV": 1.64, "least_direct_gap_eV": 1.73, "magnetic_order": "ferromagnetic", "net_spin_moment_μB_per_formula_unit": 3.0, "largest_atomic_spin_moment_μB": 2.64}, "structure": {"cell": {"a": 5.955, "b": 10.31, "c": 6.084, "beta": 108.4}, "sites": [["Cr", "4g", 0, 0.1666, 0], ["Cl", "4i", 0.2203, 0, 0.2322], ["Cl", "8j", 0.2504, 0.3235, 0.2298]], "relaxed_in": "PBE+D3", "starting_structure": "a calculated one from the Materials Project", "before_relaxation": {"space_group": "C2/m", "cell": {"a": 6, "b": 10.383, "c": 6.29, "beta": 107.49}, "sites": [["Cr", "4g", 0, 0.1667, 0], ["Cl", "4i", 0.2135, 0, 0.2234], ["Cl", "8j", 0.2481, 0.3222, 0.2224]]}}, "notes_on_the_results": {"notes": ["Relaxed CrCl₃: space group C2/m, 8 atoms in the primitive cell, 22.15 Å³ per atom, 2.97 g/cm³", "Neighbours: Cr has 6 Cl at 2.34 Å [CrCl₆ octahedron, angles 86 to 93°]. Cl1 has 2 Cr at 2.34 Å (94° apart). Cl2 has 2 Cr at 2.34 Å (94° apart). The shortest Cr–Cr distance is 3.43 Å.", "The strongest bonds, judged by their lengths, form layers, and the shortest contact between those is Cl–Cl at 3.62 Å.", "Formation energy: −1.288 eV per atom, from antiferromagnetic bcc Cr (space group Im-3m) and Cl₂ molecules.", "D3's coefficients for Cr aren't steady in this crystal. As its lengths go from 85% to 102%, their change moves D3's energy by 71 meV per atom, by the program s-dftd3. In our tests of HSE06+D3, crystals in which it moved by over 8 meV per atom typically came out 2% larger in volume than in r²SCAN+rVV10, and others 3% smaller. So this cell and its energy may be false.", "Magnetism: undecided, since the lowest states are too close to rank with confidence. One has opposed spins and no net moment, and the results here are for another, which is ferromagnetic, with a net moment of 3.00 μB per formula unit (μ₀M = 0.395 T). The moments within atomic spheres, whose radii are about 0.4 of each atom's shortest bond and so grow with it, are Cr 2.64 μB.", "No state is clearly lower than this one, of those found from 15 collinear starts. On the structure relaxed from parallel spins, rougher runs with fewer k-points give the states these energies in meV per Cr, by the share of Cr–Cr pairs that are opposed: none at 3.44 Å, all at 6.08 Å and all at 6.12 Å, −0.2; none at 3.44 Å, half at 6.08 Å and half at 6.12 Å, −0.1; parallel, 0; 1/3 at 3.44 Å, all at 6.08 Å and all at 6.12 Å, +1.4; all at 3.44 Å, all at 6.08 Å and none at 6.12 Å, +4.2. With the full k-points, and relaxed only where that promised a gain, the best other state lies 0.2 meV per Cr lower. That is within these runs' error, and here parallel spins are shown. The gap depends on the order: in PBE+D3 and on the same k-points, the other state, with opposed spins and no net moment, has a gap that is 0.20 eV wider. The list leaves out further states, from +1.5 up.", "Band gap (PBE+D3): 1.64 eV, indirect, from the zone-boundary point k = (0, 1, 0) to a point near k = (0.14, 1, 0.36). Both edges belong to the majority spin. The least direct gap within one spin is 1.73 eV, at the zone-boundary point k = (0, 1, 0). Here k is in the reciprocal axes of the conventional cell."], "on_the_method": {"caveats": ["D3's coefficients for Cr aren't steady in this crystal. As its lengths go from 85% to 102%, their change moves D3's energy by 71 meV per atom, by the program s-dftd3. In our tests of HSE06+D3, crystals in which it moved by over 8 meV per atom typically came out 2% larger in volume than in r²SCAN+rVV10, and others 3% smaller. So this cell and its energy may be false.", "D3's coefficients change steeply with this crystal's size, which may have given it a false cell, energy, modulus or magnetic order."]}}, "run_times": {"this_calculation": ["PBE+D3 single point, 22 runs: from 3 s (8 atoms, 32 k-points, spin-polarised, light settings) to 13 s (32 atoms, 12 k-points, spin-polarised, light settings) on 4 vCPUs (AMD EPYC), summing to 1.9 min.", "PBE+D3 relaxation, 2 runs (8 atoms, spin-polarised): 8 s (48 k-points, 7 steps) and 9 s (60 k-points, 2 steps) on 4 vCPUs (AMD EPYC).", "PBE+D3 relaxation, 5 runs (spin-polarised): from 8 s (8 atoms, 240 k-points, 2 steps) to 26 s (16 atoms, 120 k-points, 2 steps) on 16 vCPUs, summing to 1.7 min.", "PBE+D3 single point with band energies (8 atoms, 240 k-points, bands at 114 k-points, spin-polarised): 10 s on 16 vCPUs (AMD EPYC).", "PBE+D3 single point with band energies, 2 runs (8 atoms, 240 k-points, spin-polarised): 12 s (bands at 10 k-points) and 17 s (bands at 16 k-points) on 4 vCPUs (AMD EPYC).", "s-dftd3, D3 dispersion energies at several volumes (8 atoms): 2 s on 4 vCPUs (AMD EPYC).", "Together these used 41 vCPU-minutes."]}}